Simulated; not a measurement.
{"formula": "C4H10N14O3", "space_group": "P-1", "property": "relaxed structure and formation energy", "method": {"name": "r²SCAN+rVV10", "program": "dft", "known_error": "On molecular and organic crystals with hydrogen in our tests, none with a Hubbard U, it put 14 formation energies 0.1 eV per atom below their measured enthalpies, and made volumes 5% too small, on average. Its competing phases and elements may have used any of our builds. Put on one zero, their energies agreed within 0.13 meV per atom in nine of ten, but about one magnetic run in fifty ended in another state."}, "notes": ["The hull is built from a list of measured and predicted phases of these elements, in the same method. Most of those were relaxed by a learned potential and then loosely by DFT, which in a few left the potential's cell as it was.", "The formation energy leaves out zero-point energy, which matters with so much hydrogen, and in our tests those of compounds rich in N–H bonds lay 0.06 to 0.19 eV per atom below their measured enthalpies.", "The cohesive energy is relative to free atoms, and not to free molecules.", "An organic compound can lie far above the hull and still keep, since its bonds change only over high barriers.", "The groups are judged by their atoms' distances, and leave out bonds to metals.", "A label such as C1 counts that element's sites, in the structure's order.", "The formation energy is relative to graphite, H₂ molecules, O₂ molecules and N₂ molecules.", "Our list of phases has no other structure of this formula, so none was compared.", "In a crystal of molecules, the gap in r²SCAN+rVV10 was typically 35 to 45% narrower than by G₀W₀ in our tests."], "structure": {"cell": {"a": 3.626, "b": 10.913, "c": 14.236, "alpha": 96.76, "beta": 94.29, "gamma": 98.22}, "sites": [["C", "2i", 0.0467, 0.0497, 0.2803], ["C", "2i", 0.2079, 0.0899, 0.1982], ["C", "2i", 0.3334, 0.2159, 0.1814], ["C", "2i", 0.3363, 0.334, 0.2391], ["H", "2i", 0.013, 0.6791, 0.9938], ["H", "2i", 0.0799, 0.5846, 0.452], ["H", "2i", 0.1401, 0.4262, 0.8758], ["H", "2i", 0.1112, 0.2834, 0.8115], ["H", "2i", 0.1301, 0.6718, 0.5564], ["H", "2i", 0.1082, 0.8102, 0.0705], ["H", "2i", 0.2963, 0.7636, 0.3832], ["H", "2i", 0.3659, 0.8407, 0.4926], ["H", "2i", 0.4534, 0.3248, 0.9035], ["H", "2i", 0.3778, 0.2767, 0.5366], ["O", "2i", 0.1299, 0.4493, 0.1171], ["O", "2i", 0.1454, 0.8359, 0.2713], ["O", "2i", 0.4037, 0.0889, 0.0604], ["N", "2i", 0.0237, 0.9344, 0.3083], ["N", "2i", 0.0603, 0.6711, 0.4854], ["N", "2i", 0.1053, 0.8775, 0.6567], ["N", "2i", 0.1006, 0.7157, 0.0628], ["N", "2i", 0.1776, 0.3339, 0.8787], ["N", "2i", 0.1399, 0.0621, 0.6106], ["N", "2i", 0.2175, 0.9486, 0.5917], ["N", "2i", 0.2549, 0.0139, 0.1232], ["N", "2i", 0.2406, 0.4363, 0.203], ["N", "2i", 0.2694, 0.5291, 0.2751], ["N", "2i", 0.3593, 0.7537, 0.4537], ["N", "2i", 0.382, 0.4832, 0.3519], ["N", "2i", 0.4257, 0.3643, 0.3324], ["N", "2i", 0.4509, 0.2117, 0.0966]], "relaxed_in": "r²SCAN+rVV10", "before_relaxation": {"source": "a measured one from the Crystallography Open Database", "space_group": "P-1", "cell": {"a": 3.766, "b": 11.005, "c": 14.391, "alpha": 97.06, "beta": 95.04, "gamma": 98.98}, "sites": [["C", "2i", 0.0301, 0.0474, 0.2799], ["C", "2i", 0.19, 0.0875, 0.1987], ["C", "2i", 0.3181, 0.2125, 0.1825], ["C", "2i", 0.3305, 0.3313, 0.2408], ["H", "2i", 0.061, 0.68, 0.9995], ["H", "2i", 0.068, 0.6, 0.4571], ["H", "2i", 0.09, 0.424, 0.8756], ["H", "2i", 0.093, 0.288, 0.8252], ["H", "2i", 0.098, 0.68, 0.5469], ["H", "2i", 0.123, 0.792, 0.0663], ["H", "2i", 0.292, 0.765, 0.3867], ["H", "2i", 0.367, 0.835, 0.4893], ["H", "2i", 0.376, 0.335, 0.9051], ["H", "2i", 0.426, 0.275, 0.5421], ["O", "2i", 0.1346, 0.4477, 0.121], ["O", "2i", 0.1359, 0.8357, 0.2731], ["O", "2i", 0.384, 0.0846, 0.0628], ["N", "2i", 0.0117, 0.9344, 0.3087], ["N", "2i", 0.0516, 0.6748, 0.4827], ["N", "2i", 0.1216, 0.8804, 0.66], ["N", "2i", 0.1267, 0.7123, 0.0609], ["N", "2i", 0.1429, 0.3354, 0.8809], ["N", "2i", 0.1478, 0.0626, 0.6116], ["N", "2i", 0.2285, 0.9505, 0.5941], ["N", "2i", 0.2327, 0.0109, 0.1253], ["N", "2i", 0.2443, 0.433, 0.2073], ["N", "2i", 0.2844, 0.5258, 0.2791], ["N", "2i", 0.3484, 0.7552, 0.4521], ["N", "2i", 0.3933, 0.4795, 0.3549], ["N", "2i", 0.4238, 0.3592, 0.3336], ["N", "2i", 0.435, 0.2086, 0.0995]]}}, "values": {"formation_energy_eV_per_atom": 0.04, "energy_above_hull_meV_per_atom": 462, "cohesive_energy_eV_per_atom": 4.15, "band_gap_eV": 2.53, "gap_is_direct": false, "least_direct_gap_eV": 2.62, "density_g_per_cm3": 1.82, "volume_Å3_per_atom": 8.89, "magnetic_order": "none", "covalent_groups_of_non_metals_per_formula_unit": {"C4N10O3": 1, "N2H5": 2}, "dimensions_of_bonding": 0, "is_polar": false, "nearest_neighbours_Å": {"H–N": 1.02, "O–N": 1.29, "C–N": 1.31, "N–N": 1.31}, "neighbours": {"C1 and C4": "2 N at 1.33 to 1.36 Å and 1 C at 1.43 to 1.44 Å", "C2 and C3": "1 N at 1.31 Å and 2 C at 1.43 to 1.44 Å", "H1, H3, H4 and H7": "1 N at 1.02 to 1.04 Å, facing 1 O at 1.75 to 1.97 Å (N–H···O 153 to 161°)", "H2 and H6": "1 N at 1.02 Å, facing 1 N at 2.16 to 2.24 Å (N–H···N 144 to 163°)", "H5": "1 N at 1.02 Å, facing 1 N at 2.28 Å (N–H···N 145°)", "H8, H9 and H10": "1 N at 1.04 to 1.06 Å, facing 1 N at 1.78 to 1.89 Å (N–H···N 153 to 177°)", "O1 and O2": "1 N at 1.29 Å", "O3": "2 N at 1.36 and 1.37 Å (112° apart)", "N1 and N9": "1 O at 1.29 Å, 1 N at 1.34 Å and 1 C at 1.36 Å", "N2 and N4": "2 H at 1.02 Å (108 to 110° apart) and 1 N at 1.44 Å", "N3 and N13": "1 N at 1.33 Å and 1 C at 1.33 Å (N–N–C 106°)", "N5 and N11": "3 H at 1.03 to 1.06 Å and 1 N at 1.44 Å", "N6, N7, N10 and N12": "2 N at 1.31 to 1.34 Å (106 to 112° apart)", "N8 and N14": "1 C at 1.31 Å and 1 O at 1.36 to 1.37 Å (C–N–O 106°)"}, "lowest_mixture_of_other_formulas": [{"formula": "NH4CH2O2N", "space_group": "Ibam", "share_of_atoms": 0.532, "formation_energy_eV_per_atom": -0.731, "structure_is_from": "the Materials Project"}, {"formula": "N2", "space_group": "P4_2/mnm", "share_of_atoms": 0.323, "formation_energy_eV_per_atom": -0.047, "structure_is_from": "the Materials Project"}, {"formula": "C3H6N6", "space_group": "P2_1/c", "share_of_atoms": 0.081, "formation_energy_eV_per_atom": -0.23}, {"formula": "C", "share_of_atoms": 0.065}], "energy_above_that_mixture_meV_per_atom": 462}, "measured": ["The calculation began from the structure of COD 7054484 (doi:10.1039/C4NJ01351D).", "Measured: volume 9.37 Å³/atom (236 K, diffraction)."], "notes_on_the_results": {"notes": ["DFT reaches this structure both by itself and after a learned potential has taken the relaxation's first steps. No distortion of lower symmetry was looked for, except any that an order of spins or orbitals brings, so the crystal may be unstable against one.", "Its volume ends 5% smaller than in the measured structure from which it began. The calculation leaves out thermal and zero-point expansion.", "The strongest bonds, judged by their lengths, form separate C₄O₃N₁₀ and N₂H₅ groups, and the shortest contact between those is H–O at 1.75 Å. Between atoms other than H it is O–O at 2.64 Å.", "No moments survive from a start with parallel spins.", "The band gap is indirect, from the zone-boundary point k = (0.5, −0.5, 0) to the zone-boundary point k = (0, 0.5, −0.5). The least direct gap lies at the zone-boundary point k = (0, 0, 0.5). Here k is in the reciprocal axes of the conventional cell."]}, "run_times": {"relaxation_and_ground_state": ["The learned potential PET-MAD, first guess at the structure, which DFT may not use (62 atoms): 65 s on 4 vCPUs (AMD EPYC).", "r²SCAN+rVV10 single point, 2 runs (62 atoms, spin-polarised): 17 s (20 k-points) and 20 s (16 k-points) on 16 vCPUs (Intel Xeon).", "r²SCAN+rVV10 relaxation, 4 runs (62 atoms): from 16 s (12 k-points, 6 steps) to 42 s (20 k-points, 15 steps) on 16 vCPUs, summing to 1.7 min.", "r²SCAN+rVV10 single point with band energies, 2 runs (62 atoms, 20 k-points): 20 s (bands at 85 k-points) and 24 s (bands at 51 k-points) on 16 vCPUs.", "Together these used 53 vCPU-minutes."]}}